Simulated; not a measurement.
{"title": "Dissociative adsorption, on bare Al(111): AlHMe₂ monomer dissociates at its bond to H", "sort": "dissociative adsorption", "process": "Steps of this sort occur in chemical vapour and atomic layer deposition. These molecules and this surface are one of many combinations that were calculated for comparison, and need not be a working process.", "equation": "AlHMe₂ → AlMe₂* + H*", "notation": "A star marks what is bound to the surface. Me is methyl. AlHMe₂ arrives as a monomer. Such compounds can form dimers or chains, and the energies leave out what it takes to part those.", "surface": "bare Al(111)", "molecules": ["AlHMe₂, hydridodimethylaluminium (DMAH)"], "series": [{"series": "on several surfaces: AlHMe₂ monomer dissociates at its bond to H", "what_changes": "the surface", "here": "bare Al(111)"}], "method": {"slab": "The slab was cut from the bulk crystal, with 4 atomic layers. The lowest 2 are held at the bulk's places. The cell has r²SCAN+rVV10's own lattice constants. For this record DFT relaxed all but the 32 held atoms of the slab's 64 (Al₆₄), in a periodic cell of 11.28 by 11.28 Å at 120° (1.10 nm²) that is 25 Å high.", "dft": "Plane-wave PAW DFT in our DFT code, with a cutoff of 510 eV (around which the plane waves fade out), a 3×3 mesh of k-points centred on Γ, Gaussian smearing of 0.2 eV and a dipole correction. Each gas is one molecule in a box, at the same cutoff. Structures were converged on r²SCAN+rVV10's own forces, to 0.03 eV/Å unless a doubt says otherwise, by our optimiser, in which a learned potential only chooses the next point. Each energy is then a single point with a search for lower electronic states, magnetic ones included. The values in rev-vdW-DF2 and RPBE are such single points on r²SCAN+rVV10's structures, and not those methods' own minima or saddles. RPBE has no dispersion term, so can put a state that dispersion binds, as it does a large adsorbed molecule, far too high.", "search": "Paths were searched with the potential PET-MAD (PET-MAD-S 1.6, learned from r²SCAN without spin), with D3(BJ) added. From 2 choices of reacting atoms it relaxed 221 poses with the bonds half made, tried to climb from 40 of them to saddles, and drove the bonds from 20 other starts, and found 20 paths, repeats included. The choices were of these sorts: over one Al atom; with the molecule's Al brought to an Al atom bonded to nine Al, and its H to an Al atom bonded to nine Al. A second learned potential made 145 further searches for saddles and relaxed 200 poses of the adsorbed gas. 10 of the lowest paths were then tried in DFT. The record gives one that runs downhill from the gas if there is one, and otherwise the lowest, preferring those without side reactions. Each saddle has a negative curvature in DFT, and was followed down on both sides. A lower path, or another reaction altogether, may exist. Any barrier between the gas and the path's start wasn't searched for in DFT.", "zero_point_terms": "They are harmonic, from the vibrations of 12 atoms at and around the reacting bonds, with all the others held. Each is for r²SCAN+rVV10's own states, and needn't suit a method whose value is between others.", "warnings": "The optimiser's points go through the program's interface for dynamics, which can warn of a trajectory's energy whenever the search jumps to an unrelated structure. A real change of electronic state at a given structure shows against its single point, and is then listed as a doubt."}, "known_errors": ["This sort of step missed our check against measurements. Against 10 barriers from the gas to the dissociation of H₂, CH₄ and NH₃ on elemental metals, derived from experiments, r²SCAN+rVV10 was off by 0.34 eV on average (55% of their mean size), and too low in 9. Of 24 differences over 0.3 eV between those cases, r²SCAN+rVV10 had the right sign in 24, and was off by 0.26 eV (35%) on average. Most of the references are for a rigid face, where ours relaxes. That of H₂ on Ru is on the way in from the gas, where ours is a later saddle. No precursor was checked.", "In 97 random steps of this kind, searched with one potential, a second search with twice the tries found a path more than 0.1 eV lower, or one with no barrier, in 16, where barriers averaged 0.9 eV. Three slower ones hadn't ended, and neither search can find a mechanism that wasn't among its routes.", "On our structures, mostly of non-metals, VASP's single points repeated 133 of r²SCAN+rVV10's barriers to 0.008 eV on average (1% of their mean size), and 159 reaction energies to 0.012 eV (1%). A finer k-mesh moved such values by under 0.01 eV on average (under 1%), and by 0.17 eV at most.", "Energies are electronic ones, extrapolated to no smearing, with no zero-point, thermal or entropy terms and no spin–orbit coupling. They hold for this slab and coverage, and the slab's size wasn't varied for this case."], "reacting_bonds": {"site_and_mechanism": "with the molecule's Al brought to an Al atom bonded to nine Al, and its H to an Al atom bonded to nine Al", "bonds_to_break": ["Al65–H66"], "pairs_that_the_search_drew_together": ["Al65–Al51", "H66–Al52"]}, "outcome": "One saddle was found on the path.", "values": [{"quantity": "barrier", "definition": "The energy of the saddle less that of the path's start.", "eV": {"r²SCAN+rVV10": 0.71, "rev-vdW-DF2": 0.65, "RPBE": 0.65}, "agreement": "The slab's 2 methods with dispersion span 0.06 eV, or 8% of r²SCAN+rVV10's value.", "zero_point_term_to_add_eV": {"r²SCAN+rVV10": -0.11}}, {"quantity": "saddle's energy from the gas", "definition": "The energy of the saddle less that of the reactants apart. It's negative where the saddle lies below the gas's level.", "eV": {"r²SCAN+rVV10": -0.52, "rev-vdW-DF2": -0.46, "RPBE": 0.14}, "agreement": "The slab's 2 methods with dispersion agree on the sign, and span 0.06 eV, or 12% of r²SCAN+rVV10's value. RPBE, without dispersion, has the opposite sign to r²SCAN+rVV10.", "zero_point_term_to_add_eV": {"r²SCAN+rVV10": -0.05}}, {"quantity": "reverse barrier", "definition": "The energy of the saddle less that of the path's end.", "eV": {"r²SCAN+rVV10": 0.06, "rev-vdW-DF2": 0.05, "RPBE": 0.05}, "agreement": "The slab's 2 methods with dispersion span 0.01 eV.", "zero_point_term_to_add_eV": {"r²SCAN+rVV10": -0.03}}, {"quantity": "adsorption energy", "definition": "The energy of the path's start less that of the reactants apart. It's negative where the gas binds, before it reacts. Only places near the reacting sites were searched.", "eV": {"r²SCAN+rVV10": -1.23, "rev-vdW-DF2": -1.11, "RPBE": -0.5}, "agreement": "The slab's 2 methods with dispersion agree on the sign, and span 0.12 eV, or 10% of r²SCAN+rVV10's value. RPBE, without dispersion, has the same sign as r²SCAN+rVV10.", "zero_point_term_to_add_eV": {"r²SCAN+rVV10": 0.06}}, {"quantity": "reaction energy", "definition": "The energy of the path's end less that of the reactants apart. It's negative where the step releases energy. The product is the minimum in which this path ends, and may not be the lowest.", "eV": {"r²SCAN+rVV10": -0.58, "rev-vdW-DF2": -0.51, "RPBE": 0.09}, "agreement": "The slab's 2 methods with dispersion agree on the sign, and span 0.07 eV, or 12% of r²SCAN+rVV10's value. RPBE, without dispersion, has the opposite sign to r²SCAN+rVV10.", "zero_point_term_to_add_eV": {"r²SCAN+rVV10": -0.02}}], "rate_constants": {"about": "log₁₀ of rates in s⁻¹ over one saddle at one site, by harmonic transition-state theory. Each takes its method's energies, and r²SCAN+rVV10's quantum vibrations of the atoms that the zero-point terms cover, with those under 50 cm⁻¹ raised to that. The spread is that of the methods with dispersion. It isn't the whole error, since tunnelling, other paths, anharmonic motion and the other atoms' entropy are left out. None is given where a barrier is too low for the theory, or from a molecule that the method binds by under 3kT. They haven't been checked against measurements, and aren't rates of growth or etching.", "tables": [{"of": "From the path's start over the saddle. The molecule can desorb instead, so this doesn't rank gases by how readily they react.", "rates": [{"celsius": 100, "log10_per_second": {"r²SCAN+rVV10": 5.2, "rev-vdW-DF2": 6.0, "RPBE": 6.1}, "spread_in_decades": 0.8}, {"celsius": 200, "log10_per_second": {"r²SCAN+rVV10": 7.1, "rev-vdW-DF2": 7.7, "RPBE": 7.7}, "spread_in_decades": 0.6}, {"celsius": 300, "log10_per_second": {"r²SCAN+rVV10": 8.3, "rev-vdW-DF2": 8.8, "RPBE": 8.8}, "spread_in_decades": 0.5}, {"celsius": 400, "log10_per_second": {"r²SCAN+rVV10": 9.1, "rev-vdW-DF2": 9.6, "RPBE": 9.6}, "spread_in_decades": 0.5}]}]}, "notes": ["A separate search over sites and conformers found no product of this equation alone that lies more than 0.05 eV below this path's."], "states": {"about": "All of these are r²SCAN+rVV10's, unless a key names another method. An atom's number is its place in the cell, and a bonded neighbour is any atom within about 1.3 times the sum of the covalent radii, which at a saddle can be a mere contact. Energies count from the surface before the step, with any arriving gas far away. An imaginary wavenumber is from DFT's curvature along a direction that the optimiser's model gave, so its size is a lower limit. Bader's charges are left out where their basins were doubtful, and on a slab with covalent bonds between like atoms, where their signs can mislead. Löwdin's are on another scale, and are too positive by the electrons that their orbitals miss, as their mean shows. Where a molecule has no bound empty level, its LUMO is a state of its box. The dipole is the whole cell's, and is positive where its positive end is on top.", "in_order": [{"state": "the surface before the step", "is": "a minimum", "bonded_neighbours_Å": {"Al51": "9 Al at 2.82 to 2.83", "Al52": "9 Al at 2.82 to 2.83"}, "loewdin_charges_e": {"Al51": 0.05, "Al52": 0.05, "mean of all atoms": 0.05}, "work_function_eV": 4.14, "dipole_e_Å": 0.0}, {"state": "the arriving gas", "is": "a molecule of AlC₂H₇", "lengths_Å": {"Al65–H66": 1.59}, "bonded_neighbours_Å": {"Al65": "H66 1.59, C67 1.95, C71 1.95", "H66": "Al65 1.59"}, "bader_charges_e": {"Al65": 2.32, "H66": -0.77}, "loewdin_charges_e": {"Al65": 1.06, "H66": -0.22, "mean of all atoms": 0.03}, "homo_lumo_gap_eV": {"r²SCAN+rVV10": 5.52}}, {"state": "the path's start", "is": "a minimum", "energy_eV": -1.23, "lengths_Å": {"Al65–H66": 1.73, "Al65–Al51": 2.82, "H66–Al52": 3.42}, "bonded_neighbours_Å": {"Al51": "H66 1.76, 10 Al at 2.81 to 2.96", "Al52": "9 Al at 2.80 to 2.84", "Al65": "H66 1.73, C67 1.97, C71 1.97, Al51 2.82, Al62 2.84, Al63 3.01", "H66": "Al65 1.73, Al51 1.76"}, "loewdin_charges_e": {"Al51": 0.14, "Al52": 0.04, "Al65": 0.81, "H66": -0.15, "mean of all atoms": 0.05}, "work_function_eV": 4.15, "dipole_e_Å": -0.01, "other_bonds_since_the_reactants": "Al51–H66, Al62–Al65 and Al63–Al65 formed"}, {"state": "the saddle", "is": "a saddle", "energy_eV": -0.52, "lengths_Å": {"Al65–H66": 2.83, "Al65–Al51": 2.81, "H66–Al52": 1.84}, "imaginary_wavenumber_per_cm": 315, "bonded_neighbours_Å": {"Al51": "H66 1.86, 10 Al at 2.80 to 2.89", "Al52": "H66 1.84, 9 Al at 2.79 to 2.92", "Al65": "C67 1.97, C71 1.97, Al62 2.73, Al51 2.81, Al63 3.08", "H66": "Al52 1.84, Al51 1.86"}, "loewdin_charges_e": {"Al51": 0.05, "Al52": 0.11, "Al65": 0.77, "H66": -0.09, "mean of all atoms": 0.05}, "work_function_eV": 4.13, "dipole_e_Å": 0.01, "other_bonds_since_the_reactants": "Al62–Al65 and Al63–Al65 formed"}, {"state": "the path's end", "is": "a minimum", "energy_eV": -0.58, "lengths_Å": {"Al65–H66": 3.38, "Al65–Al51": 2.81, "H66–Al52": 1.89}, "bonded_neighbours_Å": {"Al51": "H66 1.97, 10 Al at 2.81 to 2.92", "Al52": "H66 1.89, 9 Al at 2.77 to 2.92", "Al65": "C67 1.97, C71 1.98, Al62 2.71, Al51 2.81, Al63 3.07", "H66": "Al56 1.87, Al52 1.89, Al51 1.97"}, "loewdin_charges_e": {"Al51": 0.05, "Al52": 0.12, "Al65": 0.74, "H66": -0.1, "mean of all atoms": 0.05}, "work_function_eV": 4.14, "dipole_e_Å": 0.01, "other_bonds_since_the_reactants": "Al51–H66, Al56–H66, Al62–Al65 and Al63–Al65 formed"}]}, "structures": {"about": "Positions in Å of the reacting groups and the atoms that hold them, with the vacuum along +z. The slab is periodic in its plane, so two bonded atoms may be printed a cell apart. The minima and saddles are r²SCAN+rVV10's.", "the path's start": "Al51 2.85 1.65 13.08; Al52 1.40 4.08 12.86; Al56 4.24 4.09 12.88; Al62 1.39 -0.83 12.91; Al63 -0.02 1.62 12.89; Al65 1.46 0.66 15.32; H66 2.79 1.65 14.83; C67 2.18 -0.88 16.32; H68 1.46 -1.71 16.35; H69 2.36 -0.56 17.36; H70 3.11 -1.27 15.92; C71 0.10 1.78 16.21; H72 0.43 1.91 17.25; H73 -0.05 2.77 15.78; H74 -0.87 1.27 16.24", "the saddle": "Al51 2.83 1.63 12.92; Al52 1.39 4.09 12.94; Al56 4.30 4.12 12.86; Al62 1.40 -0.85 12.98; Al63 -0.05 1.62 12.85; Al65 1.61 0.65 15.25; H66 2.45 3.07 14.04; C67 3.13 0.19 16.42; H68 2.78 -0.48 17.21; H69 3.49 1.10 16.91; H70 3.98 -0.28 15.92; C71 0.05 1.44 16.17; H72 0.19 1.29 17.25; H73 -0.03 2.52 16.00; H74 -0.90 1.00 15.89", "the path's end": "Al51 2.84 1.59 12.93; Al52 1.37 4.12 12.89; Al56 4.28 4.10 12.90; Al62 1.39 -0.89 12.95; Al63 0.01 1.65 12.89; Al65 1.63 0.53 15.24; H66 2.84 3.35 13.81; C67 3.14 0.04 16.40; H68 2.79 -0.65 17.18; H69 3.52 0.93 16.90; H70 3.99 -0.44 15.89; C71 0.08 1.31 16.20; H72 0.19 1.05 17.27; H73 0.07 2.40 16.13; H74 -0.89 0.95 15.87"}, "run_times": ["search for the step's paths with the learned potential PET-MAD and D3(BJ) (74 atoms): 2,690 s on 16 vCPUs (AMD EPYC).", "first guesses at the step's saddles with the learned potential PET-MAD and D3(BJ) (74 atoms): 198 s on 16 vCPUs (Intel Xeon).", "searches for saddles and their ends with a learned potential, and not DFT, 3 runs (74 atoms): 7 to 199 s each on one shared H100.", "turning groups about their bonds, with no energies: 2 s on 4 vCPUs (AMD EPYC).", "relaxations with a learned potential, and not DFT, 2 runs (74 atoms): 16 to 27 s each on one shared H100.", "checks of the proposed structures with the learned potential PET-MAD and D3(BJ), 2 runs (74 atoms): 19 to 75 s each on 8 vCPUs (Intel Xeon).", "r²SCAN+rVV10 relaxation in our DFT code, with the learned potential PET-MAD choosing the steps, 8 runs (64 to 74 atoms): 28 to 232 s each on 16 vCPUs (AMD EPYC, Intel Xeon).", "r²SCAN+rVV10 single point in our DFT code, with a search for lower electronic states, 11 runs (64 to 74 atoms): 92 to 204 s each on 16 vCPUs (AMD EPYC, AMD EPYC 9755, Intel Xeon, Intel Xeon 6975P-C).", "r²SCAN+rVV10 relaxation of a molecule in our DFT code, with the learned potential PET-MAD choosing the steps (10 atoms): 75 s on 8 vCPUs (Intel Xeon).", "r²SCAN+rVV10 single point of a molecule in our DFT code, with a search for lower electronic states (10 atoms): 65 s on 8 vCPUs (Intel Xeon).", "r²SCAN+rVV10 search for saddles and their ends in our DFT code, with the learned potential PET-MAD choosing the steps (74 atoms): 1,711 s on 16 vCPUs (Intel Xeon).", "search for the lowest product with the learned potential PET-MAD and D3(BJ) (74 atoms): 192 s on 16 vCPUs (Intel Xeon).", "rev-vdW-DF2 single point of a molecule in our DFT code, with a search for lower electronic states (10 atoms): 27 s on 8 vCPUs (Intel Xeon).", "RPBE single point of a molecule in our DFT code, with a search for lower electronic states (10 atoms): 13 s on 8 vCPUs (Intel Xeon).", "rev-vdW-DF2 single point in our DFT code, with a search for lower electronic states (64 atoms): 70 s on 16 vCPUs (AMD EPYC).", "RPBE single point in our DFT code, with a search for lower electronic states (64 atoms): 71 s on 16 vCPUs (AMD EPYC).", "rev-vdW-DF2 single points on 3 structures in our DFT code, with a search for lower electronic states (74 atoms): 387 s on 16 vCPUs (Intel Xeon 6975P-C).", "RPBE single points on 3 structures in our DFT code, with a search for lower electronic states (74 atoms): 477 s on 16 vCPUs (Intel Xeon Platinum 8488C).", "r²SCAN+rVV10 force constants by finite differences in our DFT code, 4 runs (64 to 74 atoms): 107 to 1,240 s each on 16 vCPUs (AMD EPYC, AMD EPYC 9755).", "r²SCAN+rVV10 force constants by finite differences in our DFT code (10 atoms): 367 s on 8 vCPUs (Intel Xeon)."]}